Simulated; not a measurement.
{"material": "amorphous Ti₀.₇Sc₀.₃O₁.₅₉N₀.₁₈ on monolayer MoS₂", "family": "amorphous insulators on monolayer channels", "design": {"channel": "MoS2", "host": "Ti", "guest": "Sc", "share": 0.3, "nitrogen": 0.1}, "what": "one cell of amorphous Ti₀.₇Sc₀.₃O₁.₅₉N₀.₁₈", "formula": "Sc11Ti26N7O58", "method": "Quenched from the melt with the learned potential PET-MAD, which also gave the vibrations, and relaxed with its cell in r²SCAN (our DFT code). The gap with vibrations is from one snapshot, so its difference from the gap at rest is noisy. A gap is at Γ. It passes over one filled level for every 20 anions, and up to as many empty ones that are spread over fewer than ten atoms. Our DFT code is version 0.2.0, and VASP is version 6.6.1, in our patched build r10. PET-MAD gives forces in two ways, as the gradient of its energy and by a quicker direct prediction, which needn't agree with it. This cell was quenched with the gradient, and the glasses in the method's own check against measurements with the direct forces. The optical permittivity is from r²SCAN in VASP.", "check_against_measurements": {"summary": "This method failed its check, against 20 barriers for holes by photoemission on MoS₂ and WS₂ of one or more layers. A change of insulator was 1.31 eV off (root mean square), where 0.5 was allowed and predicting no change gives 1.28. The values were 1.0 eV off, and the worst, one each of TiO₂ and ZnO, 2.5 eV. Three changes of channel on silica were 0.95 eV off, against 0.57. Six conduction edges by internal photoemission were from 0.4 eV too low to 1.4 eV too high. These figures are from before hydrogen was tethered to the anions in the melt. The channel's gap, which the barrier for electrons subtracts, is unchecked, as are the density, the permittivity and the bonds.", "properties": {}}, "caveats": ["By our own rule, a cell is partly crystallised if its cations' strongest Bragg peak is over half a perfect crystal's. Glassy ones have 0.15 to 0.4 of it, and some lie between.", "The hybrid's gaps of these glasses can miss those of real films by about 2 eV either way. Silica's is 9.9 eV against a measured 8.9 (Afanas'ev and Stesmans, 2000)."], "quench_ps": 13.8, "partly_crystallised": false, "density_g_cm3": 3.587, "optical_permittivity_zz": 5.006, "gap_ev": {"r2scan": 2.975, "hse06": 4.017, "dielectric_dependent_pbe0": 4.343, "dielectric_dependent_pbe0_with_vibrations": 4.275}, "cations": {"Sc": {"anions_around": 6.0, "median_bond_angstrom": 2.15}, "Ti": {"anions_around": 5.5, "median_bond_angstrom": 1.936}}, "largest_force_left_ev_angstrom": 0.024, "structure_from_learned_potential": {"lattice_angstrom": [[10.854, 0.0, 0.0], [0.0, 10.854, 0.0], [0.0, 0.0, 10.854]], "sites_fractional": [["Sc", 0.6041, 0.4584, 0.7125], ["Sc", 0.3845, 0.8326, 0.9629], ["O", 0.5119, 0.7355, 0.8579], ["Ti", 0.585, 0.4447, 0.2723], ["Ti", 0.725, 0.8314, 0.5222], ["O", 0.92, 0.4524, 0.8575], ["O", 0.0557, 0.0551, 0.4747], ["Ti", 0.9441, 0.4272, 0.6802], ["O", 0.6586, 0.6979, 0.0767], ["O", 0.7061, 0.9159, 0.1848], ["Sc", 0.5622, 0.0857, 0.594], ["N", 0.0673, 0.4407, 0.5545], ["O", 0.1797, 0.5908, 0.9057], ["Ti", 0.9032, 0.9502, 0.8977], ["Ti", 0.1272, 0.9129, 0.4425], ["Ti", 0.1362, 0.9243, 0.7729], ["Ti", 0.3053, 0.5249, 0.804], ["O", 0.9497, 0.0039, 0.7392], ["O", 0.5499, 0.9276, 0.4845], ["O", 0.2452, 0.6087, 0.6546], ["Sc", 0.3174, 0.1638, 0.329], ["O", 0.8762, 0.1031, 0.2183], ["O", 0.4707, 0.1659, 0.4586], ["O", 0.2211, 0.1182, 0.1541], ["O", 0.9357, 0.636, 0.0365], ["O", 0.08, 0.015, 0.937], ["O", 0.6885, 0.8805, 0.6786], ["N", 0.944, 0.5132, 0.3406], ["Sc", 0.5082, 0.3061, 0.9764], ["O", 0.634, 0.7168, 0.415], ["Ti", 0.8783, 0.938, 0.2707], ["Ti", 0.3433, 0.707, 0.2076], ["N", 0.2415, 0.3828, 0.7617], ["Ti", 0.6547, 0.7343, 0.7766], ["Ti", 0.5523, 0.589, 0.9799], ["O", 0.9545, 0.2538, 0.7106], ["O", 0.7031, 0.2932, 0.3048], ["O", 0.3313, 0.359, 0.0906], ["N", 0.0451, 0.8886, 0.2807], ["Ti", 0.0988, 0.6869, 0.5954], ["Ti", 0.7704, 0.2192, 0.1636], ["O", 0.4983, 0.9677, 0.9964], ["O", 0.4279, 0.105, 0.7117], ["O", 0.5971, 0.4444, 0.0719], ["Ti", 0.7729, 0.43, 0.9412], ["O", 0.1628, 0.1084, 0.7448], ["O", 0.9287, 0.8953, 0.0708], ["O", 0.4358, 0.3252, 0.3071], ["O", 0.2676, 0.8422, 0.1214], ["O", 0.3544, 0.2045, 0.9138], ["Ti", 0.0208, 0.3769, 0.3949], ["O", 0.2803, 0.9895, 0.4064], ["Ti", 0.0118, 0.1682, 0.8524], ["Ti", 0.7295, 0.2969, 0.485], ["O", 0.1687, 0.3194, 0.3188], ["O", 0.7795, 0.8255, 0.9005], ["Ti", 0.0234, 0.6291, 0.8812], ["O", 0.6059, 0.6446, 0.6407], ["N", 0.6006, 0.4519, 0.4464], ["Sc", 0.7803, 0.5731, 0.4368], ["O", 0.7032, 0.5628, 0.2598], ["O", 0.0901, 0.2689, 0.9588], ["O", 0.2053, 0.6101, 0.2195], ["O", 0.0984, 0.709, 0.4322], ["O", 0.99, 0.6048, 0.7114], ["O", 0.5003, 0.8277, 0.2234], ["O", 0.6661, 0.3298, 0.8614], ["Sc", 0.4708, 0.609, 0.4883], ["Ti", 0.238, 0.2363, 0.0326], ["Ti", 0.3001, 0.2015, 0.7348], ["Ti", 0.2353, 0.4331, 0.5862], ["O", 0.9008, 0.2689, 0.4572], ["O", 0.8384, 0.7517, 0.2443], ["O", 0.2972, 0.2703, 0.5626], ["O", 0.8319, 0.3454, 0.0798], ["N", 0.1266, 0.8522, 0.6145], ["O", 0.7382, 0.1392, 0.5494], ["O", 0.8419, 0.7157, 0.536], ["O", 0.2783, 0.8739, 0.8267], ["O", 0.5891, 0.291, 0.6113], ["Ti", 0.4591, 0.3351, 0.494], ["Sc", 0.9192, 0.1073, 0.577], ["Sc", 0.1232, 0.9584, 0.1183], ["Ti", 0.8256, 0.7583, 0.0553], ["O", 0.0297, 0.7985, 0.8569], ["O", 0.8673, 0.1124, 0.9304], ["O", 0.4064, 0.6623, 0.0507], ["O", 0.4603, 0.4713, 0.8764], ["N", 0.6927, 0.5765, 0.866], ["O", 0.3621, 0.7543, 0.3901], ["Ti", 0.4318, 0.9103, 0.3714], ["Sc", 0.0244, 0.6693, 0.2695], ["O", 0.4487, 0.0489, 0.2526], ["O", 0.4364, 0.4735, 0.6351], ["Sc", 0.2944, 0.4443, 0.2604], ["O", 0.7933, 0.4385, 0.5974], ["Ti", 0.5635, 0.0056, 0.1362], ["Ti", 0.6532, 0.7402, 0.2434], ["O", 0.458, 0.5705, 0.2652], ["O", 0.8217, 0.9417, 0.4327], ["O", 0.6204, 0.1689, 0.0912], ["O", 0.3288, 0.4829, 0.445]]}, "structure_after_r2scan": {"lattice_angstrom": [[10.722, 0.046, -0.259], [0.046, 10.725, 0.228], [-0.259, 0.228, 11.144]], "sites_fractional": [["Sc", 0.6107, 0.4593, 0.7106], ["Sc", 0.3853, 0.8365, 0.9584], ["O", 0.5125, 0.7428, 0.8559], ["Ti", 0.5754, 0.4419, 0.2746], ["Ti", 0.7369, 0.8227, 0.5234], ["O", 0.9232, 0.4391, 0.8534], ["O", 0.0551, 0.0606, 0.4652], ["Ti", 0.9496, 0.4229, 0.6768], ["O", 0.6566, 0.7026, 0.0771], ["O", 0.7072, 0.9212, 0.1889], ["Sc", 0.5615, 0.0814, 0.6001], ["N", 0.0669, 0.4433, 0.5551], ["O", 0.1733, 0.5821, 0.9152], ["Ti", 0.9011, 0.9455, 0.893], ["Ti", 0.1279, 0.9167, 0.4398], ["Ti", 0.1295, 0.9205, 0.769], ["Ti", 0.2939, 0.5319, 0.8116], ["O", 0.9488, 0.0039, 0.7375], ["O", 0.5535, 0.9228, 0.4904], ["O", 0.2351, 0.6126, 0.6616], ["Sc", 0.313, 0.1643, 0.3223], ["O", 0.8777, 0.1068, 0.2186], ["O", 0.4581, 0.1632, 0.4675], ["O", 0.2194, 0.1202, 0.1528], ["O", 0.9219, 0.6198, 0.0232], ["O", 0.0826, 0.0061, 0.9319], ["O", 0.7112, 0.8724, 0.6733], ["N", 0.9498, 0.5116, 0.3387], ["Sc", 0.5212, 0.3069, 0.9715], ["O", 0.6475, 0.7155, 0.4122], ["Ti", 0.8774, 0.9394, 0.2712], ["Ti", 0.3464, 0.7126, 0.2026], ["N", 0.2435, 0.3854, 0.7643], ["Ti", 0.6546, 0.7336, 0.7779], ["Ti", 0.549, 0.5912, 0.979], ["O", 0.9582, 0.248, 0.7029], ["O", 0.6968, 0.2923, 0.31], ["O", 0.3061, 0.3697, 0.099], ["N", 0.0476, 0.8917, 0.2788], ["Ti", 0.0732, 0.6925, 0.5908], ["Ti", 0.7664, 0.2283, 0.175], ["O", 0.4948, 0.9743, 0.0012], ["O", 0.4388, 0.1065, 0.724], ["O", 0.5839, 0.4459, 0.0782], ["Ti", 0.787, 0.4336, 0.9407], ["O", 0.1691, 0.1036, 0.7474], ["O", 0.9312, 0.8882, 0.0648], ["O", 0.429, 0.3271, 0.312], ["O", 0.2697, 0.8491, 0.1115], ["O", 0.3609, 0.213, 0.9217], ["Ti", 0.023, 0.3719, 0.4007], ["O", 0.2834, 0.9869, 0.404], ["Ti", 0.0128, 0.1627, 0.8477], ["Ti", 0.7239, 0.2953, 0.4884], ["O", 0.1683, 0.3142, 0.3279], ["O", 0.77, 0.8295, 0.9019], ["Ti", 0.0157, 0.6224, 0.8794], ["O", 0.6104, 0.6483, 0.639], ["N", 0.6, 0.4502, 0.4441], ["Sc", 0.7888, 0.5662, 0.4326], ["O", 0.6993, 0.5622, 0.2615], ["O", 0.0884, 0.2647, 0.9512], ["O", 0.2019, 0.6218, 0.2179], ["O", 0.1083, 0.7139, 0.4355], ["O", 0.9869, 0.5969, 0.7148], ["O", 0.5035, 0.8298, 0.2238], ["O", 0.6702, 0.3344, 0.8653], ["Sc", 0.4775, 0.6084, 0.4829], ["Ti", 0.2388, 0.2408, 0.0309], ["Ti", 0.306, 0.2019, 0.7426], ["Ti", 0.2393, 0.4458, 0.592], ["O", 0.896, 0.2717, 0.461], ["O", 0.8444, 0.7491, 0.2365], ["O", 0.3003, 0.2772, 0.5794], ["O", 0.8312, 0.351, 0.0874], ["N", 0.1087, 0.8553, 0.6124], ["O", 0.7366, 0.1318, 0.5484], ["O", 0.8665, 0.706, 0.5295], ["O", 0.2729, 0.8564, 0.8192], ["O", 0.5906, 0.2875, 0.6124], ["Ti", 0.4516, 0.3341, 0.4983], ["Sc", 0.9231, 0.1035, 0.574], ["Sc", 0.1205, 0.9608, 0.1146], ["Ti", 0.8243, 0.7515, 0.0509], ["O", 0.0203, 0.7932, 0.8525], ["O", 0.867, 0.1092, 0.9175], ["O", 0.4088, 0.6667, 0.0498], ["O", 0.4593, 0.4796, 0.8751], ["N", 0.6971, 0.5806, 0.8695], ["O", 0.3687, 0.7524, 0.3831], ["Ti", 0.4379, 0.9102, 0.3716], ["Sc", 0.0312, 0.6751, 0.2773], ["O", 0.4532, 0.0531, 0.2574], ["O", 0.4429, 0.4761, 0.6282], ["Sc", 0.2825, 0.4488, 0.2624], ["O", 0.7929, 0.4375, 0.5967], ["Ti", 0.5598, 0.008, 0.1403], ["Ti", 0.6604, 0.7385, 0.2405], ["O", 0.4498, 0.5688, 0.2628], ["O", 0.8257, 0.9355, 0.4291], ["O", 0.6201, 0.1741, 0.0957], ["O", 0.3255, 0.4847, 0.4456]]}, "run_times": ["r²SCAN and HSE06 on the channel in our DFT code, 2 runs (3 to 12 atoms): 8 to 30 s each on 16 vCPUs (AMD EPYC, Intel Xeon).", "melt and quench of the film with PET-MAD, 16 runs (130 atoms): 1,699 to 2,487 s each on 4 vCPUs (AMD EPYC).", "relaxation of the sheet on the film with PET-MAD and D3, 16 runs (166 atoms): 475 to 849 s each on 4 vCPUs (AMD EPYC).", "r²SCAN+rVV10 relaxation of the stack in our DFT code, 16 runs (166 atoms): 68 to 219 s each on 16 vCPUs (AMD EPYC, Intel Xeon).", "melt, quench and vibrations of the glass with PET-MAD, on its energy's gradient, 6 runs (102 atoms): 2,714 to 4,070 s each on 4 vCPUs (AMD EPYC).", "r²SCAN relaxation of the glass in our DFT code, 6 runs (102 atoms): 186 to 456 s each on 16 vCPUs (AMD EPYC, Intel Xeon).", "levels of the glass in our DFT code, once with HSE06 and twice with dielectric-dependent PBE0, 6 runs (102 atoms): 297 to 1,147 s each on 16 vCPUs (AMD EPYC, Intel Xeon)."]}